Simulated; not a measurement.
{"formula": "Zr3Ti3Ge2Si", "space_group": "P-62m", "property": "electric field gradients and quadrupole couplings", "method": {"name": "r²SCAN", "program": "dft", "known_error": "In our tests on 74 crystals, 83 quadrupole couplings of various elements lay typically 10% from the measured ones, and within 25% four times in five, though small ones can be far off."}, "notes": ["The gradients are for atoms at rest. Vzz is the tensor's principal value of largest size. A coupling is the size of eQVzz/h, for the isotope's tabulated quadrupole moment Q (Stone, IAEA, INDC(NDS)-0833, 2021)."], "caution": "Some of these results are doubtful; see the notes after them.", "values": {"sites": {"Zr": {"Vzz_1e21_V_per_m2": -3.24, "asymmetry": 0.52, "isotope": "91Zr", "quadrupole_coupling_size_MHz": 13.8, "highest_NQR_line_MHz": 3.94}, "Ti": {"Vzz_1e21_V_per_m2": 2.02, "asymmetry": 0.81, "Vzz_axis": "along c", "isotope": "49Ti", "quadrupole_coupling_size_MHz": 12.1, "highest_NQR_line_MHz": 2.41}, "Ge": {"Vzz_1e21_V_per_m2": 3.61, "asymmetry": 0.0, "isotope": "73Ge", "quadrupole_coupling_size_MHz": 17.1, "highest_NQR_line_MHz": 2.85}, "Si": {"Vzz_1e21_V_per_m2": -1.58, "asymmetry": 0.0}}}, "structure": {"cell": {"a": 7.048, "c": 3.754}, "sites": [["Zr", "3f", 0.4037, 0, 0], ["Ti", "3g", 0.7579, 0, 0.5], ["Ge", "2d", "1/3", "2/3", 0.5], ["Si", "1a", 0, 0, 0]], "relaxed_in": "r²SCAN", "starting_structure": "a calculated one from the Open Quantum Materials Database"}, "ground_state": {"method": "r²SCAN", "program": "dft", "energy_above_hull_meV_per_atom": 0, "magnetic_order": "none"}, "notes_on_the_results": {"notes": ["At Zr, Ge and Si, a coarser mesh of k-points may change the gradient by up to a quarter, or by 0.04 × 10²¹ V/m² where it is small.", "Where the asymmetry is near 1, Vzz's sign and axis say little."]}, "run_times": {"this_property": ["r²SCAN single point with electric field gradients (9 atoms, 3,168 k-points): 19 s on 16 vCPUs (AMD EPYC).", "r²SCAN single point with electric field gradients (9 atoms, 1,377 k-points): 29 s on 4 vCPUs (AMD EPYC).", "Together these used 7.0 vCPU-minutes."]}}